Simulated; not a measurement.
{"formula": "Mn2Fe3Sn(PO4)6", "space_group": "P1", "property": "relaxed structure and formation energy", "method": {"name": "r²SCAN+U (U = 1.7 eV on Mn and 2.5 eV on Fe)", "program": "dft", "known_error": "On oxides and halides with a U in our tests, it missed measured formation enthalpies by 0.03 eV per atom and volumes by 1% on average. Its competing phases and elements may have used any of our builds. Put on one zero, their energies agreed within 0.13 meV per atom in nine of ten, but about one magnetic run in fifty ended in another state."}, "notes": ["A learned potential took the relaxation's first steps, and DFT finished it. No distortion of lower symmetry was looked for, except any that an order of spins or orbitals brings, so the crystal may be unstable against one.", "The values with spin–orbit coupling rest on a further run, with no atom moved and the spins started along c. All the others leave it out.", "The hull is built from a list of measured and predicted phases of these elements, in the same method. Most of those were relaxed by a learned potential and then loosely by DFT, which in a few left the potential's cell as it was.", "The energies of the metals with a U, and of O₂, F₂ and Cl₂, each have a shift that is fitted to measured formation enthalpies.", "The states at the Fermi level are averaged over about 0.1 eV.", "A label such as Mn1 counts that element's sites, in the structure's order.", "The formation energy is relative to Mn's fitted energy, Fe's fitted energy, grey Sn, black P (measured enthalpies usually start from red P or else from white P, which lies higher) and O₂'s fitted energy.", "r²SCAN+U can choose the wrong magnetic order, or give one to a crystal that really has none.", "With a U, an order of the d orbitals can distort a crystal far more than it really does."], "caution": "Some of these results are doubtful; see the notes after them.", "values": {"formation_energy_eV_per_atom": -2.241, "energy_above_hull_meV_per_atom": 30, "band_gap_eV": 0.0, "states_at_fermi_level_per_eV_per_atom": 0.16, "unenhanced_sommerfeld_coefficient_mJ_per_K2_per_mol_of_atoms": 0.38, "density_g_per_cm3": 3.61, "volume_Å3_per_atom": 12.35, "magnetic_order": "ferrimagnetic", "kind_of_order_is_decided_in_this_method": false, "net_moment_μB_per_formula_unit": 14.0, "formation_energy_with_spin_orbit_eV_per_atom": -2.24, "band_gap_with_spin_orbit_eV": 0.0, "states_at_fermi_level_with_spin_orbit_per_eV_per_atom": 0.16, "dimensions_of_bonding": 3, "is_polar": true, "nearest_neighbours_Å": {"P–O": 1.51, "Fe–O": 1.91, "Sn–O": 1.97, "Mn–O": 2.08}, "neighbours": {"Mn1": "6 O at 2.08 to 2.26 Å", "Mn2": "6 O at 2.12 to 2.33 Å", "Fe1, Fe2 and Fe3": "6 O at 1.91 to 2.15 Å [FeO₆ octahedron, uneven bonds, angles 72 to 103°]", "Sn": "6 O at 1.97 to 2.10 Å [SnO₆ octahedron, angles 78 to 101°]", "P1, P2, P3, P4, P5 and P6": "4 O at 1.51 to 1.57 Å", "O1, O4, O5, O8, O9, O13, O16, O20 and O24": "1 P at 1.51 Å and 1 Fe at 1.91 to 1.93 Å (P–O–Fe 149 to 156°)", "O2, O3, O6, O7, O11, O15, O18, O22 and O23": "1 P at 1.53 to 1.57 Å, 1 Mn at 2.08 to 2.26 Å and 1 Fe at 2.03 to 2.15 Å", "O10, O14 and O19": "1 P at 1.56 to 1.57 Å, 1 Sn at 2.06 to 2.10 Å and 1 Mn at 2.20 to 2.33 Å", "O12, O17 and O21": "1 P at 1.53 Å and 1 Sn at 1.97 to 1.99 Å (P–O–Sn 148 to 152°)"}, "shortest_distances_of_other_pairs_Å": {"Mn–Fe": 2.95, "Mn–Sn": 3.07}, "lowest_mixture_of_other_formulas": [{"formula": "FePO4", "space_group": "P-1", "share_of_atoms": 0.5, "formation_energy_eV_per_atom": -2.197, "structure_is_from": "the Materials Project"}, {"formula": "MnPO4", "space_group": "P2_1/c", "share_of_atoms": 0.167, "formation_energy_eV_per_atom": -2.34, "structure_is_by_analogy": true}, {"formula": "Mn2P2O7", "space_group": "C2/m", "share_of_atoms": 0.153, "formation_energy_eV_per_atom": -2.459}, {"formula": "SnP2O7", "space_group": "P-1", "share_of_atoms": 0.139, "formation_energy_eV_per_atom": -2.341, "structure_is_from": "the Materials Project"}, {"formula": "SnO2", "space_group": "P4_2/mnm", "share_of_atoms": 0.042, "formation_energy_eV_per_atom": -1.968, "structure_is_from": "the Materials Project"}], "energy_above_that_mixture_meV_per_atom": 30}, "structure": {"cell": {"a": 8.472, "b": 8.48, "c": 8.607, "alpha": 119.28, "beta": 90.91, "gamma": 119.09}, "sites": [["Mn", "1a", 0, 0, 0], ["Mn", "1a", 0.4939, 0.008, 0.5074], ["Fe", "1a", 0.143, 0.7032, 0.8492], ["Fe", "1a", 0.3567, 0.2958, 0.6493], ["Fe", "1a", 0.8553, 0.2967, 0.1513], ["Sn", "1a", 0.6412, 0.7133, 0.3555], ["P", "1a", 0.0439, 0.8, 0.2476], ["P", "1a", 0.2462, 0.5039, 0.4586], ["P", "1a", 0.4462, 0.2045, 0.9578], ["P", "1a", 0.5502, 0.7935, 0.0381], ["P", "1a", 0.7505, 0.4947, 0.5457], ["P", "1a", 0.9613, 0.2042, 0.7541], ["O", "1a", 0.0021, 0.4262, 0.8216], ["O", "1a", 0.0537, 0.8338, 0.0841], ["O", "1a", 0.0892, 0.3247, 0.2634], ["O", "1a", 0.1122, 0.1729, 0.6837], ["O", "1a", 0.1832, 0.6241, 0.6113], ["O", "1a", 0.2386, 0.9728, 0.4058], ["O", "1a", 0.2466, 0.029, 0.9428], ["O", "1a", 0.3188, 0.3964, 0.5061], ["O", "1a", 0.3941, 0.8183, 0.9922], ["O", "1a", 0.4078, 0.6864, 0.4406], ["O", "1a", 0.4338, 0.1694, 0.7642], ["O", "1a", 0.477, 0.4215, 0.1099], ["O", "1a", 0.5133, 0.5741, 0.8912], ["O", "1a", 0.5634, 0.8361, 0.2379], ["O", "1a", 0.588, 0.3177, 0.5623], ["O", "1a", 0.6056, 0.1869, 0.01], ["O", "1a", 0.6841, 0.6144, 0.5067], ["O", "1a", 0.751, 0.97, 0.0557], ["O", "1a", 0.76, 0.0307, 0.5964], ["O", "1a", 0.8128, 0.3796, 0.3886], ["O", "1a", 0.8899, 0.8335, 0.313], ["O", "1a", 0.9096, 0.6749, 0.7393], ["O", "1a", 0.9479, 0.167, 0.9158], ["O", "1a", 0.994, 0.5745, 0.1804]], "relaxed_in": "r²SCAN+U (U = 1.7 eV on Mn and 2.5 eV on Fe)", "before_relaxation": {"source": "a calculated one from the Materials Project", "space_group": "R3", "cell": {"a": 8.695, "c": 21.225}, "sites": [["Mn", "3a", 0, 0, 0], ["Mn", "3a", 0, 0, 0.4958], ["Fe", "3a", 0, 0, 0.1426], ["Fe", "3a", 0, 0, 0.3499], ["Fe", "3a", 0, 0, 0.6419], ["Sn", "3a", 0, 0, 0.8519], ["P", "9b", 0.0038, 0.709, 0.2461], ["P", "9b", 0.0363, 0.3686, 0.4122], ["O", "9b", 0.0061, 0.8064, 0.3061], ["O", "9b", 0.0151, 0.18, 0.4181], ["O", "9b", 0.0175, 0.833, 0.9198], ["O", "9b", 0.1294, 0.4617, 0.4741], ["O", "9b", 0.1378, 0.6695, 0.8527], ["O", "9b", 0.1399, 0.4702, 0.3539], ["O", "9b", 0.1668, 0.4845, 0.7407], ["O", "9b", 0.1691, 0.6844, 0.2399]]}}, "notes_on_the_results": {"notes": ["The crystal's relaxation began in space group R3 with 36 atoms in the primitive cell, and didn't keep that symmetry.", "Through its 6 O, Mn1 shares faces with 2 Fe, and corners with 6 P. Through its 6 O, Mn2 shares faces with 1 Fe and 1 Sn, and corners with 6 P. Through its 6 O, each Fe shares a face with 1 Mn, and corners with 6 P. Through its 6 O, Sn shares a face with 1 Mn, and corners with 6 P. Through its 4 O, each P shares corners with 2 Mn, 3 Fe and 1 Sn.", "The FePO₄ in the mixture lies 17 meV per atom below a measured form, which is in space group P3_121 (COD 1518115).", "No other structure of this formula was found to lie lower.", "The magnetic order is undecided, since the lowest states are too close to rank with confidence.", "Occupations of the d shells' natural orbitals, out of 1 for each spin, with U = 2.5 eV on Fe and 1.7 eV on Mn: Mn2, majority 1.00 × 2, 0.99 × 2, 0.94 and minority 0.09, 0.07, 0.02 × 3; Mn1, majority 1.00 × 2, 0.99 × 2, 0.63 and minority 0.15, 0.10, 0.04, 0.03 × 2; Fe2, majority 1.00, 0.99 × 4 and minority 0.22, 0.21, 0.11, 0.10, 0.07; Fe1, majority 1.00, 0.99 × 4 and minority 0.22, 0.20, 0.11, 0.10, 0.08. Other sites are left out.", "The electrons with a U may settle in several states, and this is the lowest that a search found in this cell. The orbitals with a U have less symmetry than the starting structure, and the atoms were free to follow.", "Its Fermi level lies about 0.2 eV below a gap of about 2.2 eV, with 1 hole between them for every 36 atoms. A functional without exact exchange, or a high symmetry, can spread out a carrier that the real crystal traps.", "The crystal comes out as a metal with its U, which suits insulators: a U favours moments, and an order of charges or orbitals that would open a gap can be missed."]}, "run_times": {"relaxation_and_ground_state": ["The learned potential PET-OMat, first guess at the structure, which DFT may not use (36 atoms): 15 s on 4 vCPUs (AMD EPYC).", "r²SCAN+U single point, 49 runs (spin-polarised): from 13 s (36 atoms, 4×4×4 k-mesh, light settings) to 7.3 min (72 atoms, 108 k-points) on 16 vCPUs, summing to 84 min.", "r²SCAN+U search for the lowest filling of the orbitals, 2 runs (36 atoms, spin-polarised, light settings): 3.0 min (9 k-points) and 5.1 min (8 k-points) on 4 vCPUs (AMD EPYC).", "r²SCAN+U search for the lowest filling of the orbitals (72 atoms, 4 k-points, spin-polarised, light settings): 50 s on 16 vCPUs (AMD EPYC).", "r²SCAN+U relaxation, 10 runs (spin-polarised): from 79 s (36 atoms, 98 k-points, 6 steps) to 18 min (72 atoms, 60 k-points, 18 steps) on 16 vCPUs (AMD EPYC), summing to 76 min.", "r²SCAN+U single point, 17 runs (spin-polarised, light settings): from 36 s (36 atoms, 4×4×4 k-mesh) to 3.4 min (72 atoms, 32 k-points) on 16 vCPUs (AMD EPYC), summing to 18 min.", "r²SCAN+U relaxation (72 atoms, 49 k-points, spin-polarised, 7 steps): 17 min on 16 vCPUs (AMD EPYC).", "r²SCAN+U single point with band energies, 2 runs (36 atoms, 6×6×6 k-mesh, spin-polarised): 3.1 min (bands at 14 k-points) and 7.2 min (bands at 260 k-points) on 16 vCPUs (AMD EPYC).", "r²SCAN+U single point with density of states (36 atoms, 48 k-points, 384-point k-mesh for the density of states, spin-polarised): 3.2 min on 16 vCPUs (AMD EPYC).", "r²SCAN+U+SOC single point with density of states (36 atoms, 48 k-points, 384-point k-mesh for the density of states): 8.0 min on 16 vCPUs (AMD EPYC).", "Together these used 59 vCPU-hours."]}}